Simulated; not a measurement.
{"formula": "ZrBr2Cl2", "space_group": "P2/c", "property": "orbital make-up of the electronic states", "method": {"name": "r²SCAN+rVV10, with Löwdin's projections of the states", "program": "our DFT code", "known_error": "In our tests on 61 crystals, our DFT code and VASP agreed within 0.05 eV on a centre and 1 point on a share nine times in ten, but another choice of orbitals often changes a share by 10 to 60% of itself, and typically moves a centre by 0.1 eV, or by 0.3 for an early metal's d and 0.7 for a metal's p."}, "notes": ["Our DFT code projects the states on free atoms' orbitals, made orthogonal by Löwdin's method, and our own script averages over energy, so counts and shares are approximate.", "A shell's centre is the mean energy of the middle 80% of its filled states, over all its element's atoms, and its marks are the means around their 10% and 90% points. Its count includes its share of the bonds, so a formally empty shell has one too.", "Energies are from the valence-band top, and states are counted down to −17 eV. A shell may have gaps between its marks, so its centre is a mean and needn't be a level. Weight in a distant band can pull a mark far out, and the centre too.", "The shares of the highest filled and the lowest empty state are means over any states that are degenerate with them. Those within 0.3 eV can differ, since a flatter band nearby can outweigh that state.", "The rest of the states lies in shells that aren't named, such as most elements' outer s, or in no orbital, as between the atoms. Most metals' empty p shells aren't projected on, so their neighbours' counts and shares take in part of that weight.", "These states are calculated without spin–orbit coupling, which would split Br 4p.", "The remaining notes are on the crystal's structure and ground state.", "The gap of a halide in r²SCAN+rVV10 is typically 25 to 35% too narrow, by our tests."], "values": {"filled_shells": {"Zr 4d": {"electrons_per_atom": 2.5, "centre_eV": null, "lower_mark_eV": null, "upper_mark_eV": -0.8}, "Br 4p": {"electrons_per_atom": 5.3, "centre_eV": -1.05, "lower_mark_eV": -2.4, "upper_mark_eV": -0.2}, "Cl 3p": {"electrons_per_atom": 5.4, "centre_eV": -2.52, "lower_mark_eV": -3.7, "upper_mark_eV": -1.1}}, "shares_within_0.3_eV_of_the_valence_band_top_percent": {"Br 4p": 88, "Cl 3p": 9, "Zr 4d": 2, "the rest": 1}, "shares_within_0.3_eV_of_the_conduction_band_bottom_percent": {"Zr 4d": 78, "Br 4p": 12, "Cl 3p": 6, "the rest": 4}, "shares_of_the_highest_filled_state_percent": {"Br 4p": 90, "Cl 3p": 8, "Zr 4d": 1, "the rest": 1}, "shares_of_the_lowest_empty_state_percent": {"Zr 4d": 81, "Br 4p": 10, "Cl 3p": 4, "the rest": 4}}, "structure": {"cell": {"a": 6.32, "b": 7.918, "c": 6.214, "beta": 104.38}, "sites": [["Zr", "2e", 0, 0.1555, 0.25], ["Br", "4g", 0.2635, 0.3573, 0.4759], ["Cl", "4g", 0.2255, 0.0998, 0.9794]], "relaxed_in": "r²SCAN+rVV10", "starting_structure": "a calculated one, made by putting other elements into a structure from the Materials Project or the Crystallography Open Database and relaxing it with the learned potential PET-OMat"}, "ground_state": {"method": "r²SCAN+rVV10", "program": "our DFT code", "energy_above_hull_meV_per_atom": 0, "magnetic_order": "none"}, "notes_on_the_results": {"notes": ["Part of Zr 4d lies far down, among the s bands, which pull its lower mark down to −10.6 eV, and can pull its centre too, which comes out at −2.93 eV, so neither is given as a value."]}, "run_times": {"this_property": ["Our DFT code, r²SCAN+rVV10 single point with density of states (10 atoms, 4×4×4 k-mesh, 567-point k-mesh for the density of states): 25 s on 16 vCPUs (Intel Xeon)."]}}